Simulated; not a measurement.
{"formula": "C36H30Cl4O2P2Ti", "space_group": "P-1", "property": "refractive index and optical absorption", "method": {"name": "r²SCAN+rVV10 by independent particles, moved to HSE06's gap, without excitons, local fields, phonons or spin–orbit coupling", "program": "dft", "known_error": "In our tests on three crystals of molecules or rare-gas atoms the refractive index was 6 to 9% too high, partly because their relaxed cells are denser than the measured ones."}, "notes": ["The onsets rest on HSE06's gap, which is too narrow in such crystals, and leave out excitons, which lower a real edge and so take back much of that error, or reverse it. In our two tests, that gap lay 0.3 and 0.4 eV above the measured edge of absorption.", "Coordinates of k are in the reciprocal axes of the conventional cell.", "The remaining notes are on the crystal's structure and ground state.", "In a crystal of molecules, the gap in r²SCAN+rVV10 was typically 35 to 45% narrower than by G₀W₀ in our tests."], "values": {"refractive_index_at_long_wavelengths": 1.81, "electronic_permittivity": 3.28, "refractive_index_at_589_nm": 1.87, "refractive_index_at_589_nm_by_polarisation": {"at 55° from c": 1.8, "at 26° from a": 1.88, "at 36° from b": 1.91}, "birefringence_at_long_wavelengths": 0.092, "birefringence_at_589_nm": 0.11, "abbe_number": 19, "onset_of_direct_absorption_at_1_per_μm_eV": 3.75, "onset_above_band_gap_eV": 0.12, "onset_of_direct_absorption_at_10_per_μm_eV": 3.89, "direct_absorption_at_589_nm_per_μm": 0, "efficiency_of_an_ideal_solar_cell_0.5_μm_thick_by_direct_absorption_percent": 0.4}, "structure": {"cell": {"a": 9.285, "b": 9.402, "c": 10.253, "alpha": 101.46, "beta": 107.2, "gamma": 94}, "sites": [["Ti", "1a", 0, 0, 0], ["H", "2i", -0.0078, 0.7957, 0.4026], ["H", "2i", 0.0298, 0.4298, 0.0969], ["H", "2i", 0.0732, 0.3367, 0.8426], ["H", "2i", 0.088, 0.0774, 0.3763], ["H", "2i", 0.1632, 0.7003, 0.5935], ["H", "2i", 0.1809, -0.0128, 0.595], ["H", "2i", 0.2701, 0.472, 0.5345], ["H", "2i", 0.2568, 0.6072, 0.9154], ["H", "2i", 0.3595, 0.8604, 0.9326], ["H", "2i", 0.3945, 0.5526, 0.2472], ["H", "2i", 0.3788, 0.3986, 0.8248], ["H", "2i", 0.3692, 0.8015, 0.33], ["H", "2i", 0.4112, 0.0899, 0.1385], ["H", "2i", 0.4494, 0.0512, 0.742], ["H", "2i", 0.4615, 0.7034, 0.542], ["C", "2i", 0.0014, 0.6198, 0.2387], ["C", "2i", 0.0394, 0.6954, 0.3782], ["C", "2i", 0.0607, 0.4913, 0.205], ["C", "2i", 0.1356, 0.6426, 0.4846], ["C", "2i", 0.1593, 0.4389, 0.3116], ["C", "2i", 0.1961, 0.5141, 0.4516], ["C", "2i", 0.2055, 0.1072, 0.4434], ["C", "2i", 0.258, 0.0551, 0.564], ["C", "2i", 0.3065, 0.197, 0.4068], ["C", "2i", 0.3557, 0.627, 0.8826], ["C", "2i", 0.3905, 0.3184, 0.1991], ["C", "2i", 0.41, 0.0909, 0.6471], ["C", "2i", 0.4143, 0.7709, 0.8933], ["C", "2i", 0.4238, 0.5105, 0.832], ["C", "2i", 0.4485, 0.4624, 0.2084], ["C", "2i", 0.4596, 0.2299, 0.4883], ["C", "2i", 0.459, 0.2014, 0.1476], ["C", "2i", 0.4886, 0.8242, 0.392], ["P", "2i", 0.235, 0.2754, 0.2597], ["O", "2i", 0.1067, 0.1703, 0.1453], ["Cl", "2i", 0.1487, 0.0549, 0.8613], ["Cl", "2i", 0.1794, 0.8575, 0.1013]], "relaxed_in": "r²SCAN+rVV10", "starting_structure": "a measured one from the Crystallography Open Database"}, "ground_state": {"method": "r²SCAN+rVV10", "program": "dft", "energy_above_hull_meV_per_atom": 142, "magnetic_order": "none"}, "notes_on_the_results": {"notes": ["Every transition is moved up by 0.96 eV, which makes the least direct gap 3.64 eV, as in HSE06. That is also its band gap, to within 0.02 eV.", "The transition across r²SCAN+rVV10's least direct gap, at the zone-boundary point k = (0.5, 0, −0.5), is forbidden or nearly so: its Kane energy 2|p|²/m is under 0.01 eV. The first transition at that point whose mean Kane energy is 1 eV or more lies 1.88 eV higher.", "Some polarisation reaches 1 per μm at 3.73 eV, and at 4.01 eV all of them do, a spread of 0.28 eV. The first polarisation lies at 37° from c and the last at 51° from b, 87° apart.", "Up to 11 eV, the mean ε₂, smoothed by 0.1 eV, has peaks of 1.2 at 4.2 eV and 6.6 at 5.8 eV.", "The remaining notes are on the crystal's structure and ground state.", "Its volume ends 5% smaller than in the measured structure from which it began. The calculation leaves out thermal and zero-point expansion."]}, "run_times": {"this_property": ["HSE06 single point with band energies (75 atoms, 12 k-points, bands at 6 k-points): 81 s on 32 vCPUs (Intel Xeon).", "r²SCAN+rVV10 single point with independent-particle optics (75 atoms, 3×3×3 k-mesh, 315 bands, k·p interpolation between the k-points): 2.3 min on 16 vCPUs (Intel Xeon).", "r²SCAN+rVV10 single point with independent-particle optics (75 atoms, 3×3×3 k-mesh, 1 k-point for the optics, 113 empty bands): 2.9 min on 16 vCPUs (Intel Xeon).", "Together these used 2.1 vCPU-hours."]}}